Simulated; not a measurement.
{"formula": "Na3H5Se4O16", "space_group": "P-1", "property": "Seebeck coefficient against doping and temperature", "of": {"carriers": "electrons"}, "method": {"name": "Boltzmann equation at a constant relaxation time, on r²SCAN's bands with spin–orbit coupling", "program": "The DFT code and BoltzTraP2 26.3.1", "known_error": "In our only tests with gaps over 1 eV in r²SCAN, on three oxides and TiCoSb, whose gaps reach 2.2 eV, it fell short of all 14 measured coefficients, typically by a third. Our checks add no k-points between the lines that a note describes, so a value can occasionally be off by several times what they show, above all where many bands cross near an edge, as in a supercell."}, "notes": ["Each mass is that of one parabolic band with as many electrons and the same conductivity or Seebeck coefficient.", "The values without an axis are for grains of all orientations side by side. In so low a symmetry the axes are the conductivity's principal ones, which are found anew at each doping and temperature.", "While one sign of carrier conducts, the coefficient depends on how the relaxation time changes with energy, and not on its length. The second set of values has scattering in proportion to the density of states, which in doped crystals missed measurements by more, nearly always falling short, and sometimes had the wrong sign.", "The highest power factor is sought among the dopings of 10¹⁷ to 10²¹ per cm³ that give the coefficient the carriers' own sign, and leave the Fermi level within 0.5 eV of the gap.", "Doping only moves the Fermi level in the static crystal's bands, which is crude at 10²¹ per cm³. Phonon drag and polarons are left out, and whether the crystal can be so doped or so heated isn't calculated.", "The remaining notes are on the crystal's structure and ground state.", "The gap in r²SCAN is typically 20 to 30% too narrow, by our tests."], "values": {"net_doping_per_cm3": [1e+18, 1e+19, 1e+20, 1e+21], "seebeck_coefficient_microvolt_per_K": {"300 K": [-435, -242, -86, -21], "600 K": [-526, -330, -149, -39], "900 K": [-580, -383, -195, -57]}, "seebeck_coefficient_with_scattering_by_density_of_states_microvolt_per_K": {"300 K": [-389, -198, -56, -6], "600 K": [-476, -281, -106, -10], "900 K": [-527, -330, -145, -16]}, "seebeck_coefficient_by_axis_microvolt_per_K": {"best conducting": {"300 K": [-435, -242, -86, -22], "600 K": [-526, -330, -150, -41], "900 K": [-580, -383, -195, -58]}, "second": {"300 K": [-435, -242, -86, -21], "600 K": [-526, -330, -149, -40], "900 K": [-580, -383, -195, -59]}, "third": {"300 K": [-435, -242, -86, -20], "600 K": [-526, -330, -149, -37], "900 K": [-579, -382, -194, -52]}}, "conductivity_over_relaxation_time_1e18_per_ohm_m_s": {"300 K": [0.043, 0.43, 4.1, 31], "600 K": [0.041, 0.41, 4.0, 30], "900 K": [0.039, 0.39, 3.8, 29]}, "conductivity_over_relaxation_time_by_axis_1e18_per_ohm_m_s": {"best conducting": {"300 K": [0.047, 0.47, 4.5, 34], "600 K": [0.045, 0.45, 4.3, 33], "900 K": [0.043, 0.42, 4.1, 32]}, "second": {"300 K": [0.042, 0.42, 4.0, 30], "600 K": [0.04, 0.4, 3.9, 30], "900 K": [0.038, 0.38, 3.7, 29]}, "third": {"300 K": [0.04, 0.4, 3.8, 28], "600 K": [0.038, 0.38, 3.7, 27], "900 K": [0.036, 0.36, 3.5, 26]}}, "fermi_level_above_the_conduction_band_bottom_eV": {"300 K": [-0.06, 0.0, 0.12, 0.48], "600 K": [-0.19, -0.06, 0.09, 0.47], "900 K": [-0.33, -0.15, 0.06, 0.46]}, "conductivity_mass_in_electron_masses": {"300 K": [0.65, 0.66, 0.69, 0.92], "600 K": [0.68, 0.69, 0.71, 0.94], "900 K": [0.72, 0.72, 0.75, 0.97]}, "seebeck_mass_in_electron_masses": {"300 K": [0.64, 0.64, 0.65, 0.7], "600 K": [0.64, 0.65, 0.65, 0.66], "900 K": [0.65, 0.65, 0.66, 0.64]}, "highest_power_factor_over_relaxation_time_1e10_W_per_m_K2_s": {"300 K": 3.3, "600 K": 8.9, "900 K": 15}, "doping_at_that_power_factor_per_cm3": {"300 K": 4e+19, "600 K": 1e+20, "900 K": 2e+20}, "seebeck_coefficient_at_that_power_factor_microvolt_per_K": {"300 K": -132, "600 K": -137, "900 K": -142}, "gap_of_these_bands_eV": 4.55}, "structure": {"cell": {"a": 5.839, "b": 7.257, "c": 8.929, "alpha": 105.02, "beta": 91.78, "gamma": 105.64}, "sites": [["Na", "1a", 0, 0, 0], ["Na", "2i", 0.1947, 0.3717, 0.4194], ["H", "1d", 0.5, 0, 0], ["H", "2i", 0.1469, 0.3878, 0.884], ["H", "2i", 0.4075, 0.1245, 0.6387], ["Se", "2i", 0.2073, 0.8581, 0.3418], ["Se", "2i", 0.3318, 0.6735, 0.8251], ["O", "2i", 0.0298, 0.8309, 0.188], ["O", "2i", 0.108, 0.7593, 0.8018], ["O", "2i", 0.1187, 0.6772, 0.4208], ["O", "2i", 0.2583, 0.0791, 0.4644], ["O", "2i", 0.2614, 0.5206, 0.9439], ["O", "2i", 0.4231, 0.5595, 0.6686], ["O", "2i", 0.4388, 0.1431, 0.0674], ["O", "2i", 0.4745, 0.8473, 0.2687]], "relaxed_in": "r²SCAN", "starting_structure": "a measured one from the Crystallography Open Database"}, "ground_state": {"method": "r²SCAN", "program": "dft", "energy_above_hull_meV_per_atom": 1, "magnetic_order": "none"}, "notes_on_the_results": {"notes": ["The bands have a gap of 4.55 eV, against a gap of 4.55 eV without spin–orbit coupling.", "Within 0.3 eV of their bottom, the conduction bands have minima at Γ (one valley).", "The sums count the calculated bands' states within 1.2 eV of the band edges, with BoltzTraP2's limit on the Fermi function's argument (fd._FD_XMAX) set to 60. For the second set, our script finds the mean squared velocity at each energy in bins of 0.005 meV, on up to eight randomly shifted k-meshes.", "BoltzTraP2 interpolated the bands from 946 k-points that symmetry leaves distinct, and misses further points near the edges by about 1 meV. The crystal's lattice planes lie up to 8.6 Å apart, so each k-point near a band edge was put on a line of 16 across the zone, at right angles to those planes. As a check, the sums were repeated with lines of half as many, and with a Fourier series that is smoother from one line to the next, each time with other random shifts. That changes the given tables of Seebeck coefficients and conductivities by 2% or less, with a coefficient's size taken as at least 86 μV/K and at most 500."]}, "run_times": {"this_property": ["r²SCAN+SOC single point with band energies, 3 runs (28 atoms, 36 k-points): from 20 s (bands at 7 k-points) to 62 s (bands at 94 k-points) on 16 vCPUs (AMD EPYC), summing to 2.1 min.", "r²SCAN+SOC single point with band energies, 4 runs (28 atoms, 36 k-points): from 2.1 min (bands at 206 k-points) to 8.8 min (bands at 205 k-points) on 16 vCPUs (Intel Xeon), summing to 19 min.", "BoltzTraP2, band interpolation and Boltzmann transport, 3 runs (28 atoms, 20 bands): from 24 s (474 irreducible k-points) to 29 s (946 irreducible k-points) on 4 vCPUs (AMD EPYC), summing to 79 s.", "BoltzTraP2, band interpolation and search for valleys (28 atoms, 20 bands, 131 irreducible k-points): 4 s on 4 vCPUs (AMD EPYC).", "Together these used 5.7 vCPU-hours."]}}